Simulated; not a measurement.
{"formula": "Ca3CuZn2", "space_group": "Pnma", "property": "orbital make-up of the electronic states", "method": {"name": "r²SCAN, with Löwdin's projections of the states", "program": "our DFT code", "known_error": "In our tests on 61 crystals, our DFT code and VASP agreed within 0.05 eV on a centre and 1 point on a share nine times in ten, but another choice of orbitals often changes a share by 10 to 60% of itself, and typically moves a centre by 0.1 eV, or by 0.3 for an early metal's d and 0.7 for a metal's p."}, "notes": ["Our DFT code projects the states on free atoms' orbitals, made orthogonal by Löwdin's method, and our own script averages over energy, so counts and shares are approximate.", "A shell's centre is the mean energy of the middle 80% of its filled states, over all its element's atoms, and its marks are the means around their 10% and 90% points. Its count includes its share of the bonds, so a formally empty shell has one too.", "In our tests against measurement (in arXiv:1505.05245 and arXiv:2007.11150), r²SCAN put the d states of Zn and Cd 1.6 to 3.2 eV too high.", "Energies are from the Fermi level, and states are counted down to −12 eV, or −17 for Zn 3d. A shell may have gaps between its marks, so its centre is a mean and needn't be a level. Weight in a distant band can pull a mark far out, and the centre too.", "Densities of states are of both spins, and are converged to about 5%, except beside narrow peaks and in dips. Those at the Fermi level are averaged over about 0.1 eV, so beside a steep edge they take in its tail.", "The empty d shell of Ca is projected on for the shares, and not for the counts.", "The d shell of Ca is wide enough to take in part of the neighbours' states, so its weight at the Fermi level can be too high."], "caution": "Some of these results are doubtful; see the notes after them.", "structure": {"cell": {"a": 11.982, "b": 4.29, "c": 12.016}, "sites": [["Ca", "4c", 0.0544, 0.25, 0.1247], ["Ca", "4c", 0.2122, 0.25, 0.8002], ["Ca", "4c", 0.3847, 0.25, 0.0592], ["Cu", "4c", 0.125, 0.25, 0.371], ["Zn", "4c", 0.295, 0.25, 0.4944], ["Zn", "4c", 0.4688, 0.25, 0.8143]], "relaxed_in": "r²SCAN", "starting_structure": "a calculated one from the Alexandria database"}, "values": {"filled_shells": {"Cu 3d": {"electrons_per_atom": 9.9, "centre_eV": -3.16, "lower_mark_eV": -3.4, "upper_mark_eV": -2.9}, "Zn 3d": {"electrons_per_atom": 10.0, "centre_eV": -7.35, "lower_mark_eV": -7.4, "upper_mark_eV": -7.2}}, "states_at_the_fermi_level_per_eV_per_atom": 0.65, "mean_states_per_eV_per_atom_in_ranges_from_the_fermi_level": {"−1.5 to 0 eV": 0.49, "−0.3 to 0 eV": 0.63, "0 to 0.3 eV": 0.69, "0 to 1.5 eV": 0.77}, "shares_at_the_fermi_level_percent": {"Ca 3d": 45, "Cu 3d": 2, "the rest": 53}, "states_at_the_fermi_level_per_eV_per_atom_of_its_element": {"Ca 3d": 0.59, "Cu 3d": 0.059, "Zn 3d": 0.005}}, "ground_state": {"method": "r²SCAN", "program": "our DFT code", "energy_above_hull_meV_per_atom": 7, "magnetic_order": "none"}, "notes_on_the_results": {"notes": ["Within 1.5 eV of the Fermi level the density of states, per eV and atom and averaged over about 0.1 eV, is highest (0.94) at +0.90 eV. Within 1.5 eV of the Fermi level it is lowest (0.38) at −1.40 eV.", "The rest of the states lies in shells that aren't named, such as most elements' outer s, or in no orbital, as between the atoms. At the Fermi level it is so large that the named shells are a poor description. Most metals' empty p shells aren't projected on, so their neighbours' counts and shares take in part of that weight."]}, "run_times": {"this_property": ["Our DFT code, r²SCAN single point with density of states, 2 runs (24 atoms, 72 k-points, 540-point k-mesh for the density of states): 1.7 to 1.9 min each on 16 vCPUs (AMD EPYC).", "Of these, the runs added for the analysis of the shells (methods run: r²SCAN) used 30 vCPU-minutes.", "Of these, the runs added for the analysis of the Fermi level (methods run: r²SCAN) used 27 vCPU-minutes.", "A calculation may also rest on runs that weren't added for it."]}}